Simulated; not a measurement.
{"formula": "Ti2GeC", "space_group": "P6_3/mmc", "property": "the elastic constants, and the bulk, shear and Young's moduli", "method": {"name": "small strains, starting from the crystal as relaxed in rVV10", "program": "VASP 6.6.1", "run_in": "rVV10", "as_run": ["VASP strained the relaxed crystal, in rVV10."], "in_general": "The cell is strained slightly along each independent direction, its atoms are relaxed, and the elastic constants are read from the stresses, in the ground state's own method and magnetic order. The moduli are Hill's means for a dense polycrystal at 0 K. They say how a perfect crystal gives at first, and nothing of when it yields or breaks. Our DFT code, VASP or ABINIT gives the forces and stresses, and our own scripts fit the constants to them. Outside our DFT code they also relax the atoms, and they correct VASP's stress for its cutoff."}, "notes": ["VASP strained the relaxed crystal, in rVV10."], "structure": {"cell": {"a": 3.111, "c": 13.024}, "sites": [["Ti", "4f", "1/3", "2/3", 0.589], ["Ge", "2c", "1/3", "2/3", 0.25], ["C", "2a", 0, 0, 0]], "relaxed_in": "rVV10", "starting_structure": "a calculated one from the Materials Project"}, "values": {"bulk_modulus_in_GPa": 150, "shear_modulus_in_GPa": 102, "Young's_modulus_in_GPa": 250}, "notes_on_the_results": {"notes": ["Elastic constants in GPa (atoms relaxed under strains of about 2%, x along a and y in the plane of a and b): C₁₁ = 274, C₁₂ = 74.2, C₁₃ = 93.1, C₃₃ = 281, C₄₄ = 112.", "A polycrystal, by Hill's mean: bulk modulus 150 GPa, shear modulus 102 GPa, Young's modulus 250 GPa, Poisson's ratio 0.22."]}, "run_times": {"this_calculation": ["The learned potential PET-OMat, finite-difference Hessian to precondition DFT's relaxation, 4 runs (8 atoms): 9 to 12 s each on 4 vCPUs (AMD EPYC), summing to 42 s.", "VASP, rVV10 relaxation in a fixed cell for the elastic constants, 4 runs (8 atoms, 2,904 k-points, 3 steps): 7.6 to 58 min each on 16 vCPUs (AMD EPYC), summing to 2.2 h.", "Together these used 35 vCPU-hours."]}}